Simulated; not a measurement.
{"formula": "Cs3Ba2NpSe6", "space_group": "C2/m", "property": "band gap", "method": {"name": "HSE06, without phonons or spin–orbit coupling", "program": "dft", "known_error": "We have no test on such magnets, and in our tests on four magnetic dioxides of actinides HSE06 missed the measured gap by 0.3 eV on average."}, "notes": ["Whether the gap is direct is judged in the zone of the magnetic cell, which is twice as large as the crystal's primitive cell and folds its bands.", "Spin–orbit coupling, which is left out, splits a partly filled f shell, and may change this gap markedly.", "The remaining notes are on the crystal's structure and ground state.", "A partly filled 5f shell has several states in r²SCAN, and a calculation can end in one that is up to 0.1 eV per atom above the lowest, with another gap and another ranking of the magnetic orders.", "The ground state's moments on neptunium are the spins alone, without the orbital moments that spin–orbit coupling brings. The real moments on neptunium, and their order, may be quite different, or they may vanish.", "r²SCAN puts the filled 5f levels of neptunium too high and the empty ones too low, so the real gap may be much wider than r²SCAN's.", "r²SCAN+rVV10 can choose the wrong magnetic order, or give one to a crystal that really has none."], "caution": "The crystal's structure or ground state is in some doubt; see the notes after the results.", "structure": {"cell": {"a": 7.93, "b": 13.665, "c": 8.657, "beta": 107.65}, "sites": [["Cs", "2a", 0, 0, 0], ["Cs", "4g", 0, 0.3229, 0], ["Ba", "4h", 0, 0.1655, 0.5], ["Np", "2d", 0, 0.5, 0.5], ["Se", "4i", 0.2805, 0, 0.6998], ["Se", "8j", 0.2091, 0.3555, 0.6945]], "relaxed_in": "r²SCAN+rVV10", "starting_structure": "a calculated one from the Alexandria database"}, "values": {"band_gap_eV": 1.33, "gap_type": "indirect, but nearly direct", "least_direct_gap_eV": 1.34, "band_gap_with_spin_orbit_eV": null}, "ground_state": {"method": "r²SCAN+rVV10", "program": "dft", "energy_above_hull_meV_per_atom": 22, "band_gap_eV": 0.65, "band_gap_with_spin_orbit_eV": 0.51, "magnetic_order": "antiferromagnetic"}, "notes_on_the_results": {"notes": ["HSE06 with spin–orbit coupling isn't set up here for magnets. The change that the coupling makes in r²SCAN+rVV10 would leave a gap of 1.19 eV, but what it does to this partly filled shell there needn't hold in HSE06.", "The remaining notes are on the crystal's structure and ground state.", "The ground state's band edges weren't searched for again with spin–orbit coupling, so its gap with that may be too wide.", "A run with spin–orbit coupling can settle in several states, so it was started both afresh and from the saved density of a run without the coupling. The start from the density gives the values with the coupling, since it ended 20 meV per Np atom below the fresh start, which had a gap of 0.53 eV. These starts can't rule out a still lower state. Each run that read the density was on the DFT code, and its time includes a repeat of the run that saved it."]}, "run_times": {"this_property": ["HSE06 single point with band energies, with its SCF unconverged, 2 runs (24 atoms, 8 k-points, bands at 4 k-points, spin-polarised): 3.4 to 6.9 min each on 32 vCPUs (Intel Xeon).", "PBEsol+U single point, 6 runs (24 atoms, 4 k-points, spin-polarised): 60 s to 2.4 min each on 4 vCPUs (Intel Xeon), summing to 11 min.", "PBEsol+U search for the lowest filling of the orbitals (24 atoms, 4 k-points, spin-polarised, light settings): 3.5 min on 4 vCPUs (Intel Xeon).", "HSE06 single point with band energies (24 atoms, 8 k-points, bands at 4 k-points, spin-polarised): 17 min on 32 vCPUs (Intel Xeon).", "Together these used 16 vCPU-hours."]}}